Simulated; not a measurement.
{"formula": "IrF5", "space_group": "C2/c", "property": "orbital make-up of the electronic states", "method": {"name": "r²SCAN+rVV10, with Löwdin's projections of the states", "program": "our DFT code", "known_error": "In our tests on 61 crystals, our DFT code and VASP agreed within 0.05 eV on a centre and 1 point on a share nine times in ten, but another choice of orbitals often changes a share by 10 to 60% of itself, and typically moves a centre by 0.1 eV, or by 0.3 for an early metal's d and 0.7 for a metal's p."}, "notes": ["Our DFT code projects the states on free atoms' orbitals, made orthogonal by Löwdin's method, and our own script averages over energy, so counts and shares are approximate.", "A shell's centre is the mean energy of the middle 80% of its filled states, over all its element's atoms, and its marks are the means around their 10% and 90% points. Its count includes its share of the bonds, so a formally empty shell has one too.", "What a shell has below the lowest energy that is counted, as in the 2s bands of N, O and F, is left out, so its count can be short.", "Energies are from the valence-band top, and states are counted down to −12 eV. A shell may have gaps between its marks, so its centre is a mean and needn't be a level. Weight in a distant band can pull a mark far out, and the centre too.", "The shares of the highest filled and the lowest empty state are means over any states that are degenerate with them. Those within 0.3 eV can differ, since a flatter band nearby can outweigh that state.", "The rest of the states lies in shells that aren't named, such as most elements' outer s, or in no orbital, as between the atoms. Most metals' empty p shells aren't projected on, so their neighbours' counts and shares take in part of that weight.", "These states are calculated without spin–orbit coupling, which would split Ir 5d.", "The remaining notes are on the crystal's structure and ground state.", "Without a U, the gap in r²SCAN+rVV10 of a compound with moments on an open d shell can be several times too narrow.", "The magnetic orders were compared without spin–orbit coupling, which is strong on Ir, and can change which is lowest.", "r²SCAN+rVV10 can choose the wrong magnetic order, or give one to a crystal that really has none."], "caution": "The crystal's structure or ground state is in some doubt; see the notes after the results.", "values": {"filled_shells": {"Ir 5d": {"electrons_per_atom": 6.1, "centre_eV": -4.53, "lower_mark_eV": -7.6, "upper_mark_eV": -0.4}, "F 2p": {"electrons_per_atom": 5.4, "centre_eV": -4.18, "lower_mark_eV": -7.2, "upper_mark_eV": -1.8}}, "shares_within_0.3_eV_of_the_valence_band_top_percent": {"Ir 5d": 51, "F 2p": 47, "the rest": 2}, "shares_within_0.3_eV_of_the_conduction_band_bottom_percent": {"Ir 5d": 58, "F 2p": 41, "the rest": 1}, "shares_of_the_highest_filled_state_percent": {"Ir 5d": 51, "F 2p": 49, "the rest": 1}, "shares_of_the_lowest_empty_state_percent": {"Ir 5d": 59, "F 2p": 40, "the rest": 1}}, "structure": {"cell": {"a": 9.515, "b": 4.793, "c": 7.165, "beta": 112.44}, "sites": [["Ir", "4a", 0, 0, 0], ["F", "4e", 0, 0.1725, 0.25], ["F", "8f", 0.0955, 0.3181, 0.9514], ["F", "8f", 0.1923, 0.1423, 0.6393]], "relaxed_in": "r²SCAN+rVV10", "starting_structure": "a calculated one from the Alexandria database"}, "ground_state": {"method": "r²SCAN+rVV10", "program": "our DFT code", "energy_above_hull_meV_per_atom": 36, "magnetic_order": "antiferromagnetic"}, "notes_on_the_results": {"notes": ["The remaining notes are on the crystal's structure and ground state.", "By the formula's charges, its Ir has four 5d electrons, and in an octahedron spin–orbit coupling usually leaves such an ion with no moment (J = 0). So the real crystal may well have no moments on Ir, and no order of them. In our tests K₂OsBr₆ and Ba₂YIrO₆ kept their moments even with the coupling, though both are really non-magnetic (Warzanowski et al., doi:10.1103/PhysRevB.108.125120, 2023; and Hammerath et al., arXiv:1707.06027, 2017)."]}, "run_times": {"this_property": ["Our DFT code, r²SCAN+rVV10 single point with density of states (24 atoms, 120 k-points, 756-point k-mesh for the density of states, spin-polarised): 68 s on 16 vCPUs (AMD EPYC)."]}}